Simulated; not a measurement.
{"material": "amorphous Si₀.₆B₀.₄O₁.₈ on 4H-SiC", "family": "amorphous insulators on GaN and silicon carbide", "design": {"channel": "4H-SiC", "host": "Si", "guest": "B", "share": 0.4, "nitrogen": 0}, "what": "band alignment of amorphous Si₀.₆B₀.₄O₁.₈ on 4H-SiC(0001)", "method": "The line-up is the mean of 10 stacks in r²SCAN, and the insulator's edges are the median of 6 vibrating cells in dielectric-dependent PBE0. All were quenched with the learned potential PET-MAD. The channel's edges are HSE06's, with spin–orbit coupling. The code is our DFT code, but for the channel's lattice and spin–orbit shift and the permittivity, which are VASP's. The interfaces are abrupt, with no interlayer. A stack has a gap if r²SCAN gives it over 0.3 eV at its one k-point. The others are averaged in, and the barriers are unsound if they are the majority. The optical permittivity is from r²SCAN in VASP.", "check_against_measurements": {"summary": "Barriers for holes were compared with 18 photoemission values from three groups, mostly of simple oxides on GaN. A change of insulator within one group's values was 0.63 eV off, against 1.03 eV for predicting no change, but among the metal oxides alone it was hardly better than predicting no change. Barriers for electrons failed the same check (1.6 eV off, no better than no change), and oxynitrides, the interface's own dipole and the other properties are unchecked.", "properties": {"barrier for holes": {"bar": "missed, with an error in a change of 0.63 eV, where 0.5 was allowed and predicting no change gives 1.03", "least_change_taken_as_resolved": "0.65 eV"}}, "failed": {"barrier for electrons": "an error in a change of 1.63 eV, against a bar of 0.50 and 1.60 for predicting no change"}}, "known_limit": "Against 12 measured cases on GaN and SiC, ten of this method's conduction edges were within about 0.8 eV, as often high as low. MgO's was about 3 eV too low, and that of an oxide of Al and Ti 1.5 eV too high. So a change in the barrier for electrons between insulators was no better than predicting none.", "caveats": ["By our own rule, a cell is partly crystallised if its cations' strongest Bragg peak is over half a perfect crystal's. Glassy ones have 0.15 to 0.4 of it, and some lie between.", "The hybrid's gaps of these glasses can miss those of real films by about 2 eV either way. Silica's is 9.9 eV against a measured 8.9 (Afanas'ev and Stesmans, 2000), and MgO's barriers on GaN are 2.3 eV for holes and 0.1 for electrons, against a measured 1.2 and 2.8 (Supardan and colleagues, 2019)."], "against_photoemission": "This very pair wasn't compared. In the check's SiO₂ on 4H-SiC, the insulator's conduction edge over the channel's valence edge is 0.13 eV above one group's measured value, and the barrier for holes is 0.88 eV above one group's measured value. This design may miss by another amount.", "percent_of_stacks_with_a_gap": 100.0, "channel_gap_ev": 3.137, "values": {"electron_barrier_ev": 3.372, "hole_barrier_ev": 3.885, "insulator_gap_ev": 10.394, "density_g_cm3": 1.946, "optical_permittivity": 2.038}, "standard_errors_of_sampling": {"electron_barrier_ev": 0.07, "hole_barrier_ev": 0.119, "insulator_gap_ev": 0.146, "density_g_cm3": 0.037, "optical_permittivity": 0.021}, "partly_crystallised_but_counted_with_the_rest": {"stacks": "0 of 10", "cells_of_the_glass": "0 of 6"}, "definitions": "The barrier for holes is the channel's valence edge less the insulator's, and that for electrons is the insulator's conduction edge less the channel's. By our own rule, the glass's valence edge passes over one filled level for every 20 anions, which in oxides usually puts it 0.2 to 0.7 eV under the highest, and with nitrogen can put it further. Its conduction edge passes over up to as many empty levels that are spread over fewer than ten atoms.", "run_times": ["r²SCAN and HSE06 on the channel's crystal in our DFT code (8 atoms): 8 s on 16 vCPUs (Intel Xeon).", "melt, quench and vibrations of the glass with PET-MAD, 6 runs (126 atoms): 2,717 to 3,313 s each on 4 vCPUs (AMD EPYC).", "r²SCAN relaxation of the glass in our DFT code, 6 runs (126 atoms): 132 to 753 s each on 16 vCPUs (AMD EPYC, Intel Xeon).", "levels of the glass in our DFT code, once with HSE06 and twice with dielectric-dependent PBE0, 6 runs (126 atoms): 256 to 640 s each on 16 vCPUs (AMD EPYC, Intel Xeon).", "melt and quench of the insulator on the channel with PET-MAD, 10 runs (292 atoms): 776 to 1,796 s each on 16 vCPUs (AMD EPYC, Intel Xeon).", "r²SCAN relaxation of the stack in our DFT code, 10 runs (388 atoms): 142 to 260 s each on 16 vCPUs (AMD EPYC, Intel Xeon)."]}